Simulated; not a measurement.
{"formula": "RbCrF6", "space_group": "R-3", "property": "relaxed structure and formation energy", "method": {"name": "r²SCAN+U (U = 1 eV on Cr)", "program": "dft", "known_error": "On oxides and halides with a U in our tests, it missed measured formation enthalpies by 0.03 eV per atom and volumes by 1% on average. Its competing phases and elements may have used one too. Put on one zero, their energies agreed within 0.13 meV per atom in nine of ten, but about one magnetic run in fifty ended in another state."}, "notes": ["A learned potential took the relaxation's first steps, and DFT finished it. No distortion of lower symmetry was looked for, except any that an order of spins or orbitals brings, so the crystal may be unstable against one.", "The hull is built from a list of measured and predicted phases of these elements, in the same method. Most of those were relaxed by a learned potential and then loosely by DFT, which in a few left the potential's cell as it was.", "The energies of the metals with a U, and of O₂, F₂ and Cl₂, each have a shift that is fitted to measured formation enthalpies.", "In our tests on fluorides of Cr and Co, the method favoured the metal's higher valence by about 0.2 eV per metal atom, which bears on the energy above the hull.", "The formation energy is relative to bcc Rb, Cr's fitted energy and F₂'s fitted energy.", "Our list of phases has no other structure of this formula, so none was compared.", "In our tests on five chlorides and bromides, the gap in r²SCAN with a U was up to 1.5 eV too narrow. We have tested no fluoride, whose gap may be several eV too narrow.", "r²SCAN+U can choose the wrong magnetic order, or give one to a crystal that really has none."], "caution": "Some of these results are doubtful; see the notes after them.", "structure": {"cell": {"a": 7.46, "c": 7.44}, "sites": [["Rb", "3a", 0, 0, 0], ["Cr", "3b", 0, 0, 0.5], ["F", "18f", 0.0591, 0.2165, 0.6371]], "relaxed_in": "r²SCAN+U (U = 1 eV on Cr)", "before_relaxation": {"source": "a calculated one from the Materials Project", "space_group": "R-3", "cell": {"a": 7.415, "c": 7.409}, "sites": [["Rb", "3a", 0, 0, 0], ["Cr", "3b", 0, 0, 0.5], ["F", "18f", 0.0636, 0.2193, 0.6383]]}}, "values": {"formation_energy_eV_per_atom": -2.619, "energy_above_hull_meV_per_atom": 0, "band_gap_eV": 0.84, "gap_is_direct": false, "least_direct_gap_eV": 0.85, "density_g_per_cm3": 3.49, "volume_Å3_per_atom": 14.94, "magnetic_order": "ferromagnetic", "kind_of_order_is_decided_in_this_method": false, "net_moment_μB_per_formula_unit": 1.0, "dimensions_of_bonding": 3, "is_polar": false, "nearest_neighbours_Å": {"Cr–F": 1.77, "Rb–F": 2.94}, "neighbours": {"Rb": "12 F (6 at 2.94 and 6 at 3.06 Å) [distorted RbF₁₂ cuboctahedron]", "Cr": "6 F at 1.77 Å [CrF₆ octahedron]", "F": "1 Cr at 1.77 Å and 2 Rb at 2.94 and 3.06 Å"}, "shortest_distances_of_other_pairs_Å": {"Rb–Cr": 3.72}, "lowest_mixture_of_other_formulas": [{"formula": "RbCr2F12", "space_group": "P1", "share_of_atoms": 0.625, "formation_energy_eV_per_atom": -2.316, "structure_is_by_analogy": true}, {"formula": "Rb2CrF6", "space_group": "P-3m1", "share_of_atoms": 0.375, "formation_energy_eV_per_atom": -2.983, "structure_is_from": "OQMD"}], "energy_above_that_mixture_meV_per_atom": -53}, "notes_on_the_results": {"notes": ["The lowest orders that were compared lie within 1 meV per magnetic atom of each other, so in this method the crystal would order only below about 10 K, if at all, unless other pairs of spins couple more strongly.", "The relaxed crystal is itself among the listed phases, one from the Materials Project, and the Materials Project or the COD lists a sample in its space group.", "The magnetic order is undecided, since the lowest states are too close to rank with confidence.", "Occupations of the d shells' natural orbitals, out of 1 for each spin, with U = 1 eV on Cr: Cr, majority 0.96, 0.41 × 2, 0.34 × 2 and minority 0.36 × 2, 0.28 × 2, 0.21.", "The electrons with a U may settle in several states, and this is the lowest that a search found in this cell.", "The band gap is indirect, from a point near k = (0, 0, 0.31) to Γ. At their nearest, the two edges' k-points lie 0.26 Å⁻¹ apart. Both edges of the gap belong to the majority spin. The least direct gap within one spin lies at Γ. Here k is in the reciprocal axes of the conventional cell."]}, "run_times": {"relaxation_and_ground_state": ["r²SCAN+U single point, 10 runs: from 5 s (8 atoms, 54 k-points, spin-polarised, light settings) to 18 s (8 atoms, 432 k-points, spin-polarised) on 4 vCPUs (AMD EPYC), summing to 87 s.", "r²SCAN+U single point, 6 runs (spin-polarised): from 9 s (32 atoms, 49 k-points, light settings) to 26 s (16 atoms, 216 k-points) on 16 vCPUs (AMD EPYC), summing to 95 s.", "r²SCAN+U search for the lowest filling of the orbitals, 2 runs (8 atoms, 3×3×3 k-mesh, spin-polarised, light settings): 4 to 41 s each on 4 vCPUs (AMD EPYC).", "r²SCAN+U relaxation (8 atoms, 160 k-points, spin-polarised, 8 steps): 12 s on 16 vCPUs (AMD EPYC).", "r²SCAN+U single point with band energies, 2 runs (8 atoms, 432 k-points, spin-polarised): 7 s (bands at 10 k-points) and 12 s (bands at 179 k-points) on 16 vCPUs (AMD EPYC).", "Together these used 42 vCPU-minutes."]}}